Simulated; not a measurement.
{"material": "ZrO2, as a (101) film at -3% biaxial strain", "series": ["ZrO2, in a cell of 32 formula units, as a film at -3% strain: the film's plane changes", "Fluorite oxides, in a cell of 32 formula units, as a (101) film at -3% strain: the host changes", "ZrO2, in a cell of 32 formula units, as a (101) film: the strain changes"], "method": "Plane-wave PAW DFT in our DFT code, with static nuclei, in a neutral periodic cell of 32 formula units, Zr32O64. Structures were searched with the learned potential PET-MAD, which also proposed the steps, and relaxed on r²SCAN+rVV10's forces at the k-point (¼, ¼, ¼). Values in r²SCAN, PBEsol and LDA are each relaxed again in that functional, on its own lattice, and HSE06's are single points on the r²SCAN+rVV10 structures. Energies, gaps and charges are taken on four k-points that include Γ, after a search for lower electronic states, which also tries spin in the main method, and in the others if the gap is narrow. A gap is between the last filled and the first empty level there, a defect's included. The smooth cutoff is centred at 570 eV, or 510 eV in HSE06. The film is a bulk cell with no surfaces, whose plane is held at this strain from the same composition's stress-free polar phase (positive is tensile). It can stretch and shear out of that plane. The polar phase's long axis is a, its polar and spacer layers alternate along b, and its polar axis is c. Space groups are those of the pure oxides. The starting state was tested for a plateau by relaxing its atoms further, towards 0.001 eV/Å, and then its cell if they moved, and any fall of over 0.5 meV per formula unit was kept. The reversed states and any minimum on a route weren't tested so. Coordinations are Hoppe's effective ones, with their weighted bond lengths. Uniform reversal is a climbing elastic band on which the rows of anions along c are held in step, as is the ions' net shift along a and b. The atoms are otherwise free. A barrier is its top over the starting state. That top wasn't tested for a second unstable direction, so a lower way may lie beside it. The polarisation is half the charge that a reversal moves along c, by Berry phases. Those phases, and the images' and the reversed state's energies, are at (¼, ¼, ¼). The steepest slope is the field along c at which the band's own path would run downhill throughout. Nothing is relaxed in a field, so it only estimates the intrinsic coercive field. Real films switch by nuclei and moving walls, at lower fields. The free path holds no atoms, and its barrier depends on the cell's size. It was searched with PET-MAD, on which its way between the saddles rests. The other methods have only the saddle that is highest in the main one.", "known_errors": ["The checks against measurements give mean differences, for r²SCAN+rVV10 unless another method is named. Our marks were set beforehand. A value's is in brackets, and changes between compositions or stresses have to be within 50% of their size, with 80% going the right way.", "The polarisation by the tetragonal route, against spontaneous ones inferred from Y-doped HfO2 films: 12% off on 3 values (mark 20%). This met our marks.", "That polarisation, against √3 times the remanent one of (111) HfO2 films with Ce, Y or Zr: 2.1 times as large on 5 values (mark 20%); the changes are 46% off; 2 of 2 go the right way. This missed our marks. A remanent value counts only the part of a film that is polar and switches.", "The steepest slope of a uniform reversal's energy against its polarisation, on the route where it's least, against the coercive fields along c of (111) HfO2 films with Ce, Y or Zr: 7.7 times as large on 5 values (mark 50%). This missed our marks. Films switch by nuclei and moving walls.", "Barriers have no measured values. Other dopants weren't checked, nor the effects of vacancies or strain.", "VASP's r²SCAN+rVV10 differs by 4% on 22 barriers (of 74 meV per formula unit on average).", "In undoped crystals, on 24 barriers (of 106 meV per formula unit on average), the differences from the RPA are 5% for r²SCAN+rVV10, 7% for r²SCAN, 5% for PBEsol, 9% for LDA and 12% for HSE06.", "The free path is searched twice, the second time harder, and the lower sound one is kept. ", "Our DFT code warns that the Berry phases' mesh is coarse, but 2×2×4 k-points changed 15 polarisations by 0.3% at most.", "Another quasi-random arrangement of the dopants changed 48 uniform barriers by 11% on average, and 37 meV per formula unit at most."], "doubts": ["Some of these results are doubtful; see the notes after them."], "starting_state": {"r²SCAN+rVV10": {"a_b_c_A": [5.271, 4.909, 5.075], "angles_deg": [90.0, 86.7, 90.0], "volume_per_cation_site_A3": 32.78, "by_element": {"Zr": {"coordination": 6.7, "bond_A": 2.125, "bader_charge_e": 2.68}, "O": {"coordination": 3.4, "bond_A": 2.123, "bader_charge_e": -1.34}}, "mean_anion_shifts_from_fluorite_A": {"tetragonal_along_a": 0.359, "polar_along_c": 0.312, "antipolar_along_c": 0.314}, "mean_stress_in_the_plane_GPa": -12.7}, "gap_eV": {"r²SCAN+rVV10": 4.4, "HSE06": 5.52}}, "uniform_reversal": {"by the tetragonal structure": {"motion": "The threefold oxygens go back through their fluorite sites, and the same layers end polar.", "barrier_meV_per_formula_unit": {"r²SCAN+rVV10": 29.1, "HSE06": 20.2}, "HSE06_along_the_band": {"about": "The r²SCAN+rVV10 top is image 3, where the start is 0. HSE06 was run on each inner image whose r²SCAN+rVV10 energy over the start is positive and exceeds 80% of HSE06's at that top, and its highest counts as its top. Its own path wasn't relaxed.", "energy_by_image_meV_per_formula_unit": {"2": 9.8, "3": 11.3, "4": -12.2, "7": 6.2, "8": 19.2, "9": 20.2, "10": 19.2, "11": 6.4, "14": -11.4, "15": 11.2, "16": 9.7}}, "polarisation_uC_per_cm2": {"r²SCAN+rVV10": 60.7, "r²SCAN": 58.5, "PBEsol": 61.2, "LDA": 63.3}, "reversed_state's_energy_meV_per_formula_unit": {"r²SCAN+rVV10": 0.0, "r²SCAN": 0.0, "PBEsol": 0.0, "LDA": 0.0}, "no_field": "In r²SCAN+rVV10, r²SCAN, PBEsol and LDA the band takes another way, or is too irregular for one.", "r²SCAN+rVV10": {"tetragonal_minimum": "yes", "note": "A structure on the way lies below both polar states, so they're only metastable against it.", "polarisation_normal_to_the_film_uC_per_cm2": 45.0, "anions'_mean_travel_against_the_cations_A": 0.624, "effective_charge_of_an_anion_over_that_travel_e": -1.99, "images": {"charge_switched_uC_per_cm2": [0.0, 10.6, 21.3, 31.6, 47.9, 60.0, 61.1, 60.8, 60.3, 60.8, 61.0, 60.8, 60.5, 62.1, 74.2, 90.0, 100.2, 111.0, 121.4], "energy_meV_per_formula_unit": [0.0, 8.7, 22.9, 29.1, 13.1, -2.5, 5.4, 20.2, 25.3, 19.7, 25.3, 20.3, 6.0, -2.4, 13.9, 29.1, 22.8, 8.5, 0.0], "largest_force_left_eV_per_A": 0.02}}, "top": {"r²SCAN+rVV10": {"a_b_c_A": [5.366, 4.909, 5.161], "angles_deg": [90.0, 84.8, 90.0], "volume_per_cation_site_A3": 33.85, "by_element": {"Zr": {"coordination": 6.2, "bond_A": 2.109, "bader_charge_e": 2.69}, "O": {"coordination": 3.1, "bond_A": 2.111, "bader_charge_e": -1.34}}, "mean_anion_shifts_from_fluorite_A": {"tetragonal_along_a": 0.368, "polar_along_c": 0.152, "antipolar_along_c": 0.208}, "mean_stress_in_the_plane_GPa": -9.0}, "gap_eV": {"r²SCAN+rVV10": 4.63, "HSE06": 5.76}}}, "with the layers changing roles": {"motion": "The spacer layers turn polar as the polar ones turn into spacers. Halfway is the Pbcn structure, or the tetragonal one where the antipolar shift vanishes.", "barrier_meV_per_formula_unit": {"r²SCAN+rVV10": 29.1, "HSE06": 10.9}, "HSE06_along_the_band": {"about": "The r²SCAN+rVV10 top is image 2, where the start is 0. HSE06 was run on each inner image whose r²SCAN+rVV10 energy over the start is positive and exceeds 80% of HSE06's at that top, and its highest counts as its top. Its own path wasn't relaxed.", "energy_by_image_meV_per_formula_unit": {"1": 3.1, "2": 10.8, "3": 1.3, "8": -15.0, "9": 1.6, "10": 10.9, "11": 3.1}}, "polarisation_uC_per_cm2": {"r²SCAN+rVV10": 60.7, "r²SCAN": 58.5, "PBEsol": 61.2, "LDA": 63.3}, "steepest_slope_as_a_field_there_and_back_MV_per_cm": {"r²SCAN+rVV10": [7.9, 8.0], "r²SCAN": [8.7, 8.8], "PBEsol": [8.8, 8.9], "LDA": [10.2, 8.2]}, "reversed_state's_energy_meV_per_formula_unit": {"r²SCAN+rVV10": 0.0, "r²SCAN": 0.0, "PBEsol": 0.0, "LDA": 0.0}, "antipolar_shift_near_halfway_A": {"r²SCAN+rVV10": 0.24, "r²SCAN": 0.25, "PBEsol": 0.24, "LDA": 0.14}, "r²SCAN+rVV10": {"note": "A structure on the way lies below both polar states, so they're only metastable against it.", "polarisation_normal_to_the_film_uC_per_cm2": 45.0, "anions'_mean_travel_against_the_cations_A": 0.624, "effective_charge_of_an_anion_over_that_travel_e": -1.99, "images": {"charge_switched_uC_per_cm2": [0.0, 13.4, 31.4, 40.0, 49.2, 56.4, 60.9, 65.6, 73.0, 82.0, 90.2, 108.2, 121.4], "energy_meV_per_formula_unit": [0.0, 12.5, 29.1, 24.0, 10.2, -0.2, -2.7, 0.5, 11.3, 24.5, 29.1, 12.5, 0.0], "largest_force_left_eV_per_A": 0.04}}, "top": {"r²SCAN+rVV10": {"a_b_c_A": [5.37, 4.909, 5.161], "angles_deg": [90.0, 84.8, 90.0], "volume_per_cation_site_A3": 33.87, "by_element": {"Zr": {"coordination": 6.2, "bond_A": 2.109, "bader_charge_e": 2.69}, "O": {"coordination": 3.1, "bond_A": 2.111, "bader_charge_e": -1.34}}, "mean_anion_shifts_from_fluorite_A": {"tetragonal_along_a": 0.371, "polar_along_c": 0.153, "antipolar_along_c": 0.212}, "mean_stress_in_the_plane_GPa": -9.0}, "gap_eV": {"r²SCAN+rVV10": 4.62, "HSE06": 5.75}}}, "across the cation planes": {"motion": "The threefold oxygens go on through a plane of cations, by the Pbcm structure. That moves charge the opposite way to the other two routes.", "barrier_meV_per_formula_unit": {"r²SCAN+rVV10": 92.6, "r²SCAN": 106.8, "PBEsol": 99.5, "LDA": 93.0, "HSE06": 127.8}, "polarisation_uC_per_cm2": {"r²SCAN+rVV10": 63.3, "r²SCAN": 64.9, "PBEsol": 63.4, "LDA": 63.1}, "steepest_slope_as_a_field_there_and_back_MV_per_cm": {"r²SCAN+rVV10": [10.7, 10.7], "r²SCAN": [11.8, 11.8], "PBEsol": [11.5, 11.5], "LDA": [11.2, 11.2]}, "reversed_state's_energy_meV_per_formula_unit": {"r²SCAN+rVV10": 0.0, "r²SCAN": 0.0, "PBEsol": 0.0, "LDA": 0.0}, "r²SCAN+rVV10": {"polarisation_normal_to_the_film_uC_per_cm2": 46.9, "anions'_mean_travel_against_the_cations_A": 0.645, "effective_charge_of_an_anion_over_that_travel_e": -2.01, "images": {"charge_switched_uC_per_cm2": [0.0, 8.4, 18.8, 31.8, 46.8, 63.3, 79.5, 94.6, 107.8, 118.3, 126.6], "energy_meV_per_formula_unit": [0.0, 5.5, 23.9, 52.1, 80.1, 92.6, 80.7, 52.4, 23.7, 5.4, 0.0], "largest_force_left_eV_per_A": 0.03}}, "top": {"r²SCAN+rVV10": {"a_b_c_A": [5.299, 4.909, 4.953], "angles_deg": [90.0, 87.6, 90.0], "volume_per_cation_site_A3": 32.18, "by_element": {"Zr": {"coordination": 6.1, "bond_A": 2.112, "bader_charge_e": 2.67}, "O": {"coordination": 3.0, "bond_A": 2.099, "bader_charge_e": -1.33}}, "mean_anion_shifts_from_fluorite_A": {"tetragonal_along_a": 0.378, "polar_along_c": 0.619, "antipolar_along_c": 0.619}, "mean_stress_in_the_plane_GPa": -9.4}, "gap_eV": {"r²SCAN+rVV10": 4.51, "HSE06": 5.56}}}}, "easiest_uniform_route": {"r²SCAN+rVV10": "by the tetragonal structure or with the layers changing roles (within 2 meV)", "LDA": "by the tetragonal structure or with the layers changing roles (within 2 meV)", "HSE06": "with the layers changing roles"}, "lowest_free_path_found": {"search": "PET-MAD relaxed 14 paths, towards 3 reversed states. The one that was kept, by its r²SCAN+rVV10 top, began as the route with the layers changing roles, taken as a moving front. It has 2 high summits in PET-MAD, of which r²SCAN+rVV10 refined 1.", "barrier_meV_per_formula_unit": {"r²SCAN+rVV10": 29.0, "r²SCAN": 18.5, "LDA": 32.6, "HSE06": 10.9}, "PET-MAD": {"deepest_well_on_the_way_under_both_polar_states_meV_per_formula_unit": 22}, "r²SCAN+rVV10": {"barrier_eV_per_cell": 0.93, "barrier_over_the_lowest_uniform_one": 1.0, "rows_of_oxygen_at_the_top": {"under a fifth of the way": 0, "on their way": 8, "over four fifths of the way": 8}}, "top": {"r²SCAN+rVV10": {"a_b_c_A": [5.368, 4.909, 5.161], "angles_deg": [90.0, 84.8, 90.0], "volume_per_cation_site_A3": 33.86, "by_element": {"Zr": {"coordination": 6.2, "bond_A": 2.109, "bader_charge_e": 2.69}, "O": {"coordination": 3.1, "bond_A": 2.111, "bader_charge_e": -1.34}}, "mean_anion_shifts_from_fluorite_A": {"tetragonal_along_a": 0.371, "polar_along_c": -0.154, "antipolar_along_c": 0.211}, "mean_stress_in_the_plane_GPa": -9.0}, "gap_eV": {"r²SCAN+rVV10": 4.62, "HSE06": 5.75}}}, "changes": {"from": "ZrO2, as a (101) film at 0% biaxial strain", "the barrier to uniform reversal by the tetragonal structure, in meV per formula unit": {"r²SCAN+rVV10": -14.4, "HSE06": -21.3, "methods_agree_on_the_sign": "yes among these, but there is no value in r²SCAN"}, "the barrier to uniform reversal with the layers changing roles, in meV per formula unit": {"methods_agree_on_the_sign": "yes among these, but there is no value in LDA", "note": "The other case's record lists a doubt on this."}, "the barrier to uniform reversal across the cation planes, in meV per formula unit": {"r²SCAN+rVV10": -42.6, "r²SCAN": -41.6, "PBEsol": -41.1, "LDA": -44.5, "HSE06": -42.5, "methods_agree_on_the_sign": "yes"}, "the barrier on the lowest free path found, in meV per formula unit": {"r²SCAN+rVV10": -14.5, "r²SCAN": -23.5, "PBEsol": -16.1, "LDA": -7.1, "HSE06": -30.4, "methods_agree_on_the_sign": "yes", "note": "The two paths lead to different reversed states, by different routes, which the methods can rank differently. The two paths differ in kind, as only one has its rows in step at its top."}, "the polarisation that reverses by the tetragonal structure, in μC/cm²": {"r²SCAN+rVV10": 6.9, "r²SCAN": 6.8, "PBEsol": 6.7, "LDA": 6.9, "methods_agree_on_the_sign": "yes"}, "the polarisation that reverses across the cation planes, in μC/cm²": {"r²SCAN+rVV10": -3.1, "r²SCAN": -2.9, "PBEsol": -2.8, "LDA": -3.0, "methods_agree_on_the_sign": "yes"}}, "r²SCAN+rVV10_structure_at_the_top_by_the_tetragonal_structure": {"cell_A": [[10.723, -0.002, 0.449], [0.0, 9.818, 0.0], [0.497, -0.002, 10.309]], "fractional_positions": {"Zr": "0.0155 0.9966 0.0148; 0.0155 0.9966 0.5148; 0.9844 0.2363 0.2566; 0.9844 0.2363 0.7566; 0.0155 0.4966 0.0148; 0.0155 0.4966 0.5148; 0.9844 0.7363 0.2566; 0.9844 0.7363 0.7566; 0.2344 0.0137 0.2566; 0.2344 0.0137 0.7566; 0.2655 0.2534 0.0148; 0.2655 0.2534 0.5148; 0.2344 0.5137 0.2566; 0.2344 0.5137 0.7566; 0.2655 0.7534 0.0148; 0.2655 0.7534 0.5148; 0.5155 0.9966 0.0148; 0.5155 0.9966 0.5148; 0.4844 0.2363 0.2566; 0.4844 0.2363 0.7566; 0.5155 0.4966 0.0148; 0.5155 0.4966 0.5148; 0.4844 0.7363 0.2566; 0.4844 0.7363 0.7566; 0.7344 0.0137 0.2566; 0.7344 0.0137 0.7566; 0.7655 0.2534 0.0148; 0.7655 0.2534 0.5148; 0.7344 0.5137 0.2566; 0.7344 0.5137 0.7566; 0.7655 0.7534 0.0148; 0.7655 0.7534 0.5148", "O": "0.1392 0.1369 0.1305; 0.0959 0.1323 0.3799; 0.1392 0.1369 0.6305; 0.0959 0.1323 0.8799; 0.0856 0.3944 0.1708; 0.1796 0.3972 0.4203; 0.0856 0.3944 0.6708; 0.1796 0.3972 0.9203; 0.1392 0.6369 0.1305; 0.0959 0.6323 0.3799; 0.1392 0.6369 0.6305; 0.0959 0.6323 0.8799; 0.0856 0.8944 0.1708; 0.1796 0.8972 0.4203; 0.0856 0.8944 0.6708; 0.1796 0.8972 0.9203; 0.3891 0.1131 0.1305; 0.3459 0.1176 0.3799; 0.3891 0.1131 0.6305; 0.3459 0.1176 0.8799; 0.3356 0.3556 0.1709; 0.4296 0.3527 0.4202; 0.3356 0.3556 0.6709; 0.4296 0.3527 0.9202; 0.3891 0.6131 0.1305; 0.3459 0.6176 0.3799; 0.3891 0.6131 0.6305; 0.3459 0.6176 0.8799; 0.3356 0.8556 0.1709; 0.4296 0.8527 0.4202; 0.3356 0.8556 0.6709; 0.4296 0.8527 0.9202; 0.6392 0.1369 0.1305; 0.5959 0.1323 0.3799; 0.6392 0.1369 0.6305; 0.5959 0.1323 0.8799; 0.5856 0.3944 0.1708; 0.6796 0.3972 0.4203; 0.5856 0.3944 0.6708; 0.6796 0.3972 0.9203; 0.6392 0.6369 0.1305; 0.5959 0.6323 0.3799; 0.6392 0.6369 0.6305; 0.5959 0.6323 0.8799; 0.5856 0.8944 0.1708; 0.6796 0.8972 0.4203; 0.5856 0.8944 0.6708; 0.6796 0.8972 0.9203; 0.8891 0.1131 0.1305; 0.8459 0.1176 0.3799; 0.8891 0.1131 0.6305; 0.8459 0.1176 0.8799; 0.8356 0.3556 0.1709; 0.9296 0.3527 0.4202; 0.8356 0.3556 0.6709; 0.9296 0.3527 0.9202; 0.8891 0.6131 0.1305; 0.8459 0.6176 0.3799; 0.8891 0.6131 0.6305; 0.8459 0.6176 0.8799; 0.8356 0.8556 0.1709; 0.9296 0.8527 0.4202; 0.8356 0.8556 0.6709; 0.9296 0.8527 0.9202"}}, "notes_on_the_results": {"doubts": ["In r²SCAN the band by the tetragonal structure falls into another phase, and has its top between two forms of that, so its top (23.4 meV per formula unit) isn't counted as this route's barrier.", "On the free path HSE06 has only a point at the r²SCAN+rVV10 top, and is much lower there. Its own top may lie elsewhere on that path and be higher."]}, "run_times": ["tighter r²SCAN+rVV10 relaxations of the phases in our DFT code, 6 runs (96 atoms): 43 to 60 s each on 8 vCPUs (AMD EPYC, AMD EPYC 9755).", "one route's r²SCAN+rVV10 relaxations and elastic bands in our DFT code, with starts and steps from PET-MAD, 4 runs (96 atoms): 554 to 851 s each on 8 vCPUs (AMD EPYC 9755).", "a search for paths with PET-MAD, and its r²SCAN+rVV10 saddles in our DFT code, 2 runs (96 atoms): 889 to 1,264 s each on 16 vCPUs (Intel Xeon 6975P-C).", "r²SCAN+rVV10 single points in our DFT code, with a search for lower electronic states and Bader charges (96 atoms): 1,308 s on 8 vCPUs (AMD EPYC 9755).", "the phases, bands and saddle relaxed again in r²SCAN, in our DFT code, with steps from PET-MAD (96 atoms): 2,345 s on 8 vCPUs (AMD EPYC 9755).", "tighter r²SCAN relaxations of the phases in our DFT code (96 atoms): 206 s on 8 vCPUs (AMD EPYC 9755).", "r²SCAN single points in our DFT code, with a search for lower electronic states (96 atoms): 608 s on 8 vCPUs (AMD EPYC 9755).", "the phases, bands and saddle relaxed again in PBEsol, in our DFT code, with steps from PET-MAD (96 atoms): 1,281 s on 8 vCPUs (AMD EPYC 9755).", "tighter PBEsol relaxations of the phases in our DFT code (96 atoms): 159 s on 8 vCPUs (AMD EPYC 9755).", "PBEsol single points in our DFT code, with a search for lower electronic states (96 atoms): 191 s on 8 vCPUs (AMD EPYC 9755).", "the phases, bands and saddle relaxed again in LDA, in our DFT code, with steps from PET-MAD (96 atoms): 2,013 s on 8 vCPUs (AMD EPYC 9755).", "tighter LDA relaxations of the phases in our DFT code (96 atoms): 143 s on 8 vCPUs (AMD EPYC 9755).", "LDA single points in our DFT code, with a search for lower electronic states (96 atoms): 127 s on 8 vCPUs (AMD EPYC 9755).", "HSE06 single points in our DFT code, with a search for lower electronic states, 3 runs (96 atoms): 53 to 88 s each on one H100.", "r²SCAN+rVV10 single points in our DFT code, with a search for lower electronic states and Berry phases (96 atoms): 2,025 s on 8 vCPUs (AMD EPYC 9755).", "r²SCAN single points in our DFT code, with a search for lower electronic states and Berry phases (96 atoms): 2,151 s on 8 vCPUs (AMD EPYC 9755).", "PBEsol single points in our DFT code, with a search for lower electronic states and Berry phases (96 atoms): 558 s on 8 vCPUs (AMD EPYC 9755).", "LDA single points in our DFT code, with a search for lower electronic states and Berry phases (96 atoms): 487 s on 8 vCPUs (AMD EPYC 9755)."]}